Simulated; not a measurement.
{"material": "amorphous SiO₂/largely crystalline HfO₂ with an oxide layer of 50% Pm and 50% Sm, at 10.9×10¹⁴ cations/cm²", "family": "thinner and thicker dipole layers between amorphous silica and largely crystalline hafnia", "design": {"dopant": "Pm", "codopant": "Sm", "share": 50, "cations": 12}, "added_cations_1e14_per_cm2": {"Pm": 5.44, "Sm": 5.44}, "method": "Learned potentials made this structure. NEP89 quenched the two films, and PET-MAD relaxed them, and then, with every mass set to 25 u, melted the middle of the stack at 5000 K, held it at 3200 K for 4.5 ps, cooled it to 1400 K in 9 ps and then to 100 K, and relaxed it. r²SCAN in our DFT code at 500 eV (PAW, Γ point, dipole correction) then relaxed it for up to 12 steps, towards 0.12 eV/Å. Atoms tagged 0 stayed where the potentials put them, and those tagged 2 moved as one body. The undoped stacks' and crystalline oxides' values were calculated beforehand in our DFT code, with the same PAW files. A threshold shift is the vacuum step of a blank, which is the same stack with a layer of HfO₂, less this stack's. The learned potential is poor for open 4f shells, so it melted La in place of Pm, and only the DFT relaxation tells the two apart. There Pm is trivalent, with its 4f electrons held in the core, so their levels are left out of the gap. The learned potential is poor for open 4f shells, so it melted Y in place of Sm, and only the DFT relaxation tells the two apart. There Sm is trivalent, with its 4f electrons held in the core, so their levels are left out of the gap. The blank's layer has as many cations as this one. What HSE06 adds to the blank is taken from a blank with eight. No cell was tested for whether bonds still join the silica to the hafnia.", "check_against_measurements": "At this dose the method failed its check. With La, Al and Y, mean shifts from the blank were 0.37 V off, where predicting no shift gives 0.29, though the three came out in the measured order. From the stack with no layer, which wasn't the check's zero, they were 0.20 V off. The measured values were interpolated or scaled from other doses, and the other elements and quantities are unchecked at this one. No measured shift was compared for Pm. No measured shift was compared for Sm.", "limits": "There is no silicon channel, gate metal or fixed charge, and the layer was put at the interface by hand. The potentials have no explicit long-range electrostatics. PET-MAD's energies favour large dipoles more than r²SCAN's do, so it probably exaggerates differences between layers. The slab's free faces can set its gap. The melt's height is fixed by an assumed volume for each oxide, which the added thickness mostly repeats.", "note": "This is one small glass. Its step scatters from glass to glass by 0.6 to 1.2 V, depending on the layer, so only the mean of many is a prediction. A state's shares are as our DFT code divides it among the atoms, and another division would give other shares.", "caution": "Some of these results are doubtful; see the notes after them.", "zero_of_the_shifts": "The blank only adds HfO₂ to HfO₂, which should shift nothing, yet its vacuum step lies 0.41 ± 0.05 V from that of the stack with no layer, for an unknown cause. So the zero of these shifts is unsure by about that much, and those from the blank were mostly more negative than the measured ones.", "threshold_shift_of_all_cells_V": {"mean": -0.766, "standard_error": 0.071, "cells": 128, "mean_from_the_stack_with_no_layer": -0.356}, "r2SCAN": {"vacuum_step_hafnia_less_silica_eV": 0.274, "slab_gap_eV": 3.108, "highest_filled_state_shares": {"O": 0.95, "Si": 0.02, "Hf": 0.0, "Pm": 0.02, "Sm": 0.01}, "lowest_empty_state_shares": {"O": 0.6, "Si": 0.32, "Hf": 0.0, "Pm": 0.08, "Sm": 0.0}, "threshold_shift_V": -1.62, "largest_force_left_eV_per_angstrom": 0.109, "dopants": {"Pm": {"effective_coordination_number": 5.29, "oxygen_bond_angstrom": 2.357, "share_of_its_oxygens_on_Si": 0.5, "share_of_its_oxygens_on_Hf": 0.5}, "Sm": {"effective_coordination_number": 6.01, "oxygen_bond_angstrom": 2.341, "share_of_its_oxygens_on_Si": 0.38, "share_of_its_oxygens_on_Hf": 0.59}}, "Si_O_Si_bridges": 40, "oxygens_on_one_Si": 17, "O_O_bonds": 0}, "HSE06_on_that_structure": {"vacuum_step_hafnia_less_silica_eV": 0.224, "slab_gap_eV": 4.079}, "structure_from_the_learned_potentials": {"cell_angstrom": [10.5, 10.5, 31.0], "elements": "O Si Si Si O O O Si O O O O O O O Si O O Si Si O O Si O O Si O O Si O Si O Si O Si O O O Si O O O O O Si Si O O O Si O O O O Si O O Si O O O O O Si O Si O Si Si Si O O O O Hf O O O Hf Hf O Hf O Hf Hf O O Hf O O O O Hf O O O O Hf Hf O O O Hf O O Hf O O O O Hf O Hf Hf O O Hf Hf Hf O O O O O O O O O Hf O O Hf Hf Hf Hf O O O O Hf O O O O O Pm O Pm O O O O Sm O Pm O Pm O Sm Pm Sm O O O O O Sm O O O Sm O Sm Pm", "tags": "000101011001010100111011011100010111100000010000100101010111101011000101121212111112222212121112122222221121222112121211212212111121221211222111111111111111111111111111111111", "positions_angstrom": [[7.743, 0.365, 5.704], [9.655, 6.299, 8.323], [7.18, 1.645, 6.579], [9.966, 7.167, 14.31], [1.966, 5.513, 5.906], [2.728, 3.957, 9.825], [10.245, 7.582, 7.538], [1.868, 9.18, 10.429], [0.851, 10.406, 10.915], [6.762, 8.245, 5.51], [7.498, 1.3, 8.157], [9.338, 1.713, 10.135], [8.402, 5.485, 7.672], [7.002, 1.719, 11.849], [0.429, 5.288, 8.245], [9.06, 10.081, 14.025], [3.124, 0.401, 6.931], [3.268, 7.054, 7.669], [1.622, 10.388, 17.013], [1.855, 3.92, 11.176], [9.574, 7.337, 16.078], [9.973, 4.476, 5.953], [5.319, 5.713, 11.338], [6.651, 4.406, 13.857], [5.882, 6.712, 7.497], [0.091, 6.627, 11.141], [3.71, 1.001, 12.687], [7.274, 10.124, 10.235], [1.796, 0.036, 7.801], [5.55, 1.588, 6.38], [4.544, 6.226, 8.255], [1.165, 7.749, 10.628], [3.195, 3.532, 8.347], [9.44, 6.503, 9.913], [7.651, 5.425, 13.038], [5.066, 0.762, 16.859], [8.521, 6.15, 14.241], [1.057, 1.199, 8.695], [6.973, 10.341, 8.706], [4.412, 6.795, 5.37], [4.245, 4.676, 7.873], [9.366, 8.758, 5.518], [4.045, 2.17, 8.456], [10.464, 3.998, 17.78], [7.913, 9.271, 6.099], [8.308, 4.665, 6.275], [7.144, 5.593, 5.472], [2.264, 9.379, 8.846], [2.666, 3.66, 12.536], [2.872, 6.86, 6.091], [5.365, 10.351, 8.348], [4.87, 6.354, 9.859], [7.734, 9.245, 7.748], [3.215, 9.288, 11.295], [6.051, 6.814, 5.885], [5.618, 4.098, 11.1], [7.751, 3.126, 6.249], [6.991, 0.072, 11.78], [10.072, 8.86, 14.166], [0.06, 10.471, 17.383], [0.871, 5.191, 11.222], [1.903, 3.441, 7.335], [9.908, 7.026, 12.503], [0.908, 4.65, 6.812], [1.028, 2.476, 11.13], [4.054, 9.905, 12.564], [0.64, 10.018, 6.83], [0.274, 8.526, 6.338], [4.538, 0.976, 7.498], [0.368, 1.304, 10.172], [1.712, 7.989, 5.7], [8.14, 9.943, 12.703], [4.418, 6.889, 16.61], [2.156, 5.793, 23.808], [9.906, 2.326, 21.475], [10.129, 2.298, 23.602], [5.92, 2.39, 19.985], [2.157, 9.294, 23.811], [4.738, 2.368, 21.557], [4.555, 5.763, 21.488], [3.561, 2.873, 14.903], [9.859, 5.755, 21.472], [0.838, 0.505, 21.957], [3.622, 9.292, 25.209], [6.287, 0.55, 24.107], [7.402, 2.301, 23.809], [4.874, 5.799, 23.624], [6.287, 7.547, 24.107], [2.49, 0.767, 18.174], [4.917, 0.546, 25.581], [8.703, 4.026, 21.692], [7.733, 4.05, 25.625], [9.819, 9.247, 21.488], [6.016, 4.104, 21.973], [0.677, 1.981, 19.812], [7.399, 9.299, 23.812], [0.755, 9.195, 20.005], [3.622, 2.292, 25.209], [8.879, 2.298, 25.189], [10.171, 7.548, 25.556], [7.731, 0.55, 25.624], [10.128, 5.797, 23.602], [3.621, 5.793, 25.206], [4.874, 9.298, 23.625], [0.764, 7.549, 22.009], [1.899, 0.356, 20.195], [2.474, 7.542, 25.625], [8.83, 0.541, 21.615], [2.474, 4.043, 25.624], [4.918, 7.544, 25.582], [1.042, 0.543, 24.09], [8.58, 4.27, 12.248], [2.023, 7.544, 20.394], [1.042, 4.043, 24.087], [5.941, 0.469, 21.97], [2.474, 0.542, 25.63], [7.256, 4.042, 20.166], [8.879, 5.797, 25.189], [6.955, 1.086, 16.154], [3.558, 3.964, 21.188], [10.173, 4.044, 25.557], [8.725, 7.5, 21.693], [10.17, 0.547, 25.557], [4.918, 4.046, 25.583], [3.461, 7.505, 21.828], [4.875, 2.3, 23.626], [1.929, 0.974, 15.81], [8.502, 5.743, 19.818], [4.693, 9.257, 21.476], [3.27, 9.147, 19.844], [2.157, 2.291, 23.811], [7.322, 7.497, 20.121], [1.042, 7.544, 24.087], [8.878, 9.297, 25.189], [3.543, 2.043, 16.652], [7.401, 5.798, 23.81], [0.718, 4.035, 21.833], [3.36, 6.15, 19.583], [7.732, 7.547, 25.624], [6.287, 4.048, 24.108], [10.127, 9.297, 23.602], [3.567, 3.64, 17.797], [3.518, 0.762, 21.259], [5.91, 5.799, 20.004], [6.826, 6.255, 11.879], [1.731, 1.677, 13.552], [0.963, 6.53, 14.491], [3.149, 6.911, 14.423], [2.334, 8.978, 16.856], [5.626, 9.847, 12.198], [6.906, 4.293, 18.089], [4.281, 5.953, 12.536], [8.17, 2.659, 13.805], [9.795, 1.042, 13.897], [4.486, 8.887, 17.722], [6.004, 7.594, 21.895], [1.766, 4.169, 19.411], [8.357, 2.541, 16.062], [8.845, 8.958, 17.384], [8.726, 5.419, 17.137], [9.645, 2.019, 17.898], [8.582, 2.441, 19.772], [3.654, 9.073, 13.873], [8.063, 10.056, 15.375], [8.597, 9.115, 19.757], [5.885, 9.164, 19.833], [4.895, 3.063, 13.104], [7.812, 0.476, 17.897], [7.291, 7.468, 18.029], [6.305, 1.762, 14.405], [4.968, 5.335, 18.003], [0.647, 6.111, 19.9], [7.264, 0.534, 20.081], [7.776, 3.335, 10.289]]}, "structure_after_r2SCAN": {"cell_angstrom": [10.5, 10.5, 31.0], "elements": "O Si Si Si O O O Si O O O O O O O Si O O Si Si O O Si O O Si O O Si O Si O Si O Si O O O Si O O O O O Si Si O O O Si O O O O Si O O Si O O O O O Si O Si O Si Si Si O O O O Hf O O O Hf Hf O Hf O Hf Hf O O Hf O O O O Hf O O O O Hf Hf O O O Hf O O Hf O O O O Hf O Hf Hf O O Hf Hf Hf O O O O O O O O O Hf O O Hf Hf Hf Hf O O O O Hf O O O O O Pm O Pm O O O O Sm O Pm O Pm O Sm Pm Sm O O O O O Sm O O O Sm O Sm Pm", "tags": "000101011001010100111011011100010111100000010000100101010111101011000101121212111112222212121112122222221121222112121211212212111121221211222111111111111111111111111111111111", "positions_angstrom": [[7.743, 0.365, 5.704], [9.655, 6.299, 8.323], [7.18, 1.645, 6.579], [9.974, 6.91, 14.179], [1.966, 5.513, 5.906], [2.709, 3.94, 9.818], [10.245, 7.582, 7.538], [1.826, 9.136, 10.409], [0.827, 10.376, 10.889], [6.762, 8.245, 5.51], [7.498, 1.3, 8.157], [9.301, 1.688, 10.132], [8.402, 5.485, 7.672], [6.747, 1.695, 11.496], [0.429, 5.288, 8.245], [9.123, 9.992, 13.888], [3.124, 0.401, 6.931], [3.268, 7.054, 7.669], [1.574, 9.984, 16.558], [1.79, 3.915, 11.147], [9.674, 6.885, 15.907], [9.973, 4.476, 5.953], [5.32, 5.754, 11.276], [6.682, 4.22, 13.624], [5.882, 6.712, 7.497], [0.015, 6.598, 11.078], [3.631, 0.933, 12.407], [7.313, 9.985, 10.185], [1.796, 0.036, 7.801], [5.55, 1.588, 6.38], [4.544, 6.226, 8.255], [1.07, 7.729, 10.565], [3.195, 3.532, 8.347], [9.364, 6.514, 9.871], [7.66, 5.284, 12.852], [5.033, 0.448, 16.604], [8.588, 5.806, 14.105], [1.057, 1.199, 8.695], [6.973, 10.341, 8.706], [4.412, 6.795, 5.37], [4.245, 4.676, 7.873], [9.366, 8.758, 5.518], [4.045, 2.17, 8.456], [10.465, 3.708, 17.441], [7.913, 9.271, 6.099], [8.308, 4.665, 6.275], [7.144, 5.593, 5.472], [2.264, 9.379, 8.846], [2.577, 3.679, 12.516], [2.872, 6.86, 6.091], [5.365, 10.351, 8.348], [4.834, 6.448, 9.836], [7.734, 9.245, 7.748], [3.173, 9.117, 11.27], [6.051, 6.814, 5.885], [5.638, 4.181, 10.866], [7.751, 3.126, 6.249], [6.918, 0.065, 11.649], [9.916, 8.639, 14.127], [0.051, 10.011, 17.035], [0.791, 5.166, 11.115], [1.903, 3.441, 7.335], [9.745, 6.953, 12.397], [0.908, 4.65, 6.812], [0.998, 2.449, 11.113], [4.039, 9.855, 12.455], [0.64, 10.018, 6.83], [0.274, 8.526, 6.338], [4.538, 0.976, 7.498], [0.33, 1.281, 10.162], [1.712, 7.989, 5.7], [8.216, 10.256, 12.546], [4.332, 6.745, 16.266], [1.99, 5.337, 23.395], [9.803, 1.906, 21.064], [9.963, 1.842, 23.188], [5.766, 1.989, 19.577], [1.991, 8.837, 23.398], [4.578, 1.932, 21.15], [4.403, 5.31, 21.089], [3.556, 2.597, 14.745], [9.707, 5.305, 21.065], [0.72, 0.049, 21.536], [3.456, 8.836, 24.795], [6.121, 0.093, 23.694], [7.236, 1.844, 23.396], [4.708, 5.342, 23.211], [6.121, 7.091, 23.694], [2.518, 0.19, 17.783], [4.751, 0.09, 25.168], [8.552, 3.587, 21.323], [7.567, 3.593, 25.212], [9.684, 8.787, 21.082], [5.862, 3.652, 21.57], [0.672, 1.592, 19.405], [7.233, 8.843, 23.399], [0.614, 8.74, 19.598], [3.456, 1.836, 24.796], [8.713, 1.841, 24.776], [10.006, 7.092, 25.143], [7.565, 0.094, 25.211], [9.962, 5.34, 23.188], [3.455, 5.336, 24.793], [4.708, 8.842, 23.212], [0.606, 7.112, 21.607], [1.765, -0.102, 19.787], [2.308, 7.086, 25.212], [8.739, 0.103, 21.218], [2.308, 3.586, 25.211], [4.752, 7.088, 25.169], [0.877, 0.086, 23.676], [8.523, 4.191, 11.912], [1.881, 7.093, 20.011], [0.876, 3.586, 23.674], [5.774, 0.007, 21.572], [2.308, 0.086, 25.216], [7.122, 3.597, 19.765], [8.713, 5.34, 24.776], [6.876, 1.01, 15.9], [3.392, 3.514, 20.828], [10.007, 3.588, 25.144], [8.57, 7.04, 21.274], [10.004, 0.091, 25.144], [4.752, 3.59, 25.17], [3.309, 7.065, 21.449], [4.709, 1.843, 23.213], [1.821, 0.751, 15.53], [8.384, 5.275, 19.392], [4.555, 8.795, 21.065], [3.134, 8.67, 19.426], [1.991, 1.835, 23.398], [7.182, 7.034, 19.7], [0.876, 7.087, 23.674], [8.712, 8.841, 24.776], [3.466, 1.681, 16.442], [7.235, 5.342, 23.397], [0.582, 3.598, 21.405], [3.219, 5.678, 19.241], [7.566, 7.091, 25.21], [6.121, 3.592, 23.694], [9.962, 8.841, 23.188], [3.387, 3.229, 17.606], [3.397, 0.303, 20.81], [5.794, 5.344, 19.626], [6.809, 6.272, 11.854], [1.781, 1.663, 13.41], [1.012, 6.39, 14.146], [3.126, 6.997, 14.289], [2.294, 8.609, 16.238], [5.618, 9.759, 12.091], [6.788, 3.815, 17.678], [4.273, 5.907, 12.473], [8.255, 2.414, 13.443], [10.039, 0.848, 13.847], [4.33, 8.701, 17.387], [5.856, 7.154, 21.474], [1.656, 3.792, 19.115], [8.328, 2.437, 15.733], [8.712, 8.58, 16.984], [8.673, 4.99, 16.861], [9.698, 1.654, 17.48], [8.525, 2.056, 19.386], [3.708, 9.12, 13.826], [7.991, 9.998, 15.088], [8.456, 8.658, 19.353], [5.728, 8.688, 19.377], [4.873, 3.0, 12.868], [7.786, 0.217, 17.508], [7.189, 6.936, 17.626], [6.3, 1.556, 14.086], [4.857, 5.012, 17.565], [0.51, 5.68, 19.523], [7.137, 0.117, 19.676], [7.639, 3.259, 10.098]]}, "notes_on_the_results": {"known_limit": "Where our DFT code holds a lanthanide's 4f shell in the core, it uses pslibrary's PAW files with an added f projector. That projector was set by agreement with VASP, so a repeat in VASP isn't wholly independent. "}, "run_times": ["melt and quench of 2 cells with the learned potential PET-MAD, 64 runs (174 atoms): 3,325 to 5,804 s each on 4 vCPUs (AMD EPYC, Intel Xeon).", "r²SCAN relaxation in our DFT code, 128 runs (174 atoms): 193 to 1,130 s each on 16 vCPUs (AMD EPYC, Intel Xeon).", "HSE06 single point in our DFT code, 4 runs (174 atoms): 570 to 1,102 s each on 16 vCPUs (AMD EPYC, Intel Xeon)."]}